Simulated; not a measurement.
{"formula": "(NH4)2OsBr6", "space_group": "I4/mmm", "property": "band gap", "method": {"name": "HSE06, without phonons or spin–orbit coupling", "program": "dft", "known_error": "In our one test on a magnet of a 4d or 5d metal HSE06's gap was about 2 eV wider than the measured one, and in 44 magnetic insulators of 3d metals it missed by 0.7 eV on average."}, "notes": ["Whether the gap is direct is judged in the zone of the magnetic cell, which is twice as large as the crystal's primitive cell and folds its bands.", "HSE06 with spin–orbit coupling isn't set up here for magnets.", "Spin–orbit coupling, which is left out, may change this gap.", "The remaining notes are on the crystal's structure and ground state.", "The magnetic orders were compared without spin–orbit coupling, which is strong on Os, and can change which is lowest.", "r²SCAN+rVV10 can choose the wrong magnetic order, or give one to a crystal that really has none."], "caution": "The crystal's structure or ground state is in some doubt; see the notes after the results.", "structure": {"cell": {"a": 7.435, "c": 9.803}, "sites": [["N", "4d", 0, 0.5, 0.25], ["H", "16n", 0, 0.3878, 0.3109], ["Os", "2a", 0, 0, 0], ["Br", "4e", 0, 0, 0.2507], ["Br", "8h", 0.2383, 0.2383, 0]], "relaxed_in": "r²SCAN+rVV10", "starting_structure": "a calculated one, made by putting other elements into a structure from the Materials Project or the Crystallography Open Database and relaxing it with the learned potential PET-OMat"}, "values": {"band_gap_eV": 1.33, "gap_type": "indirect", "least_direct_gap_eV": 1.44, "band_gap_with_spin_orbit_eV": null}, "ground_state": {"method": "r²SCAN+rVV10", "program": "dft", "energy_above_hull_meV_per_atom": 0, "band_gap_eV": 0.25, "band_gap_with_spin_orbit_eV": 0.0, "magnetic_order": "antiferromagnetic", "kind_of_order_is_decided_in_this_method": false}, "notes_on_the_results": {"notes": ["The remaining notes are on the crystal's structure and ground state.", "The crystal's relaxation began in space group Fm-3m with 17 atoms in the primitive cell, and didn't keep that symmetry.", "The magnetic order is undecided, since the states that were compared may fill their orbitals differently.", "Against the structure on which the magnetic orders were first compared, the lowest one's relaxation strains the crystal by up to 4.4% and shifts atoms by up to 0.08 Å."]}, "run_times": {"this_property": ["HSE06 single point with band energies (34 atoms, 3×3×3 k-mesh, bands at 5 k-points, spin-polarised): 86 s on 16 vCPUs (Intel Xeon)."]}}